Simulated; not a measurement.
{"formula": "Hg2SeS", "space_group": "I-42d", "property": "surface energy and work function", "of": {"face": "(0 0 1)", "termination": "half a plane of Hg, with SeS at 1.50 Å beneath it as cut"}, "method": {"name": "r²SCAN+rVV10 on a slab", "program": "dft", "known_error": "In our r²SCAN tests, work functions were 0.2 eV too low on average and up to 0.7 (37 faces of 16 crystals), and five elements' mean surface energies within 21% of measurement; compounds' are untested."}, "notes": ["The surface stress is rough: in our test on one face of a metal, it went from 0.8 to 1.9 N/m with the mesh and the thickness.", "The cut leaves half of one plane on each side, and a face that ends in a whole plane can have very different values.", "The cut breaks 5.5 Hg–S (2.56 Å) and 5.5 Hg–Se (2.66 Å) bonds per nm², for the two new faces together.", "The slab is bare and stoichiometric. A learned potential (PET-OMat) chose its cut and starting positions, from which r²SCAN+rVV10 relaxed it. A reconstruction may have been missed, and no other thickness was tried.", "The values leave out spin–orbit coupling."], "caution": "Some of these results are doubtful; see the notes after them.", "values": {"surface_energy_J_per_m2": 0.28, "work_function_eV": null, "tensile_surface_stress_averaged_over_directions_N_per_m": 0.3, "outer_atoms_move_out_from_slab_middle_A": {"Hg": -1.26}}, "structure": {"cell": {"a": 6.021, "c": 12.019}, "sites": [["Hg", "8d", 0.2647, 0.25, 0.125], ["Se", "4a", 0, 0, 0], ["S", "4b", 0, 0, 0.5]], "relaxed_in": "r²SCAN+rVV10", "starting_structure": "a calculated one from the Alexandria database", "slab": {"atoms": 24, "thickness_A": 18.0, "surface_cell": {"a": 6.02, "b": 6.02, "gamma": 90.0}}}, "ground_state": {"method": "r²SCAN+rVV10", "program": "dft", "energy_above_hull_meV_per_atom": 35, "magnetic_order": "none"}, "notes_on_the_results": {"notes": ["The crystal has next to no gap, but the slab has one of 0.54 eV, and its Fermi level is taken at the middle of that. So its levels are unreliable, and aren't given as values.", "Relaxing moves Hg atoms by up to 1.3 Å, so the values are of a face that has rearranged, and may no longer end as it was cut.", "The atoms of so soft a crystal can stay where the learned potential left them, with forces under the limit, so the outer atoms' moves are unsure.", "The remaining notes are on the crystal's structure and ground state.", "The ground state's bands, in r²SCAN+rVV10, touch or overlap only slightly, and that functional can close a real gap."]}, "run_times": {"this_property": ["The learned potential PET-OMat, first guess at the structure, which DFT may not use (8 atoms): 9 s on 4 vCPUs (AMD EPYC).", "The learned potential PET-OMat, screening and relaxations of candidate slabs, 3 runs (at most 112 atoms): from 32 s (1 face) to 5.3 min (13 faces) on 16 vCPUs (AMD EPYC), summing to 7.6 min.", "r²SCAN+rVV10 relaxation in a fixed cell, 4 runs (cell with vacuum): from 74 s (24 atoms, 25 k-points, 8 steps) to 4.0 min (48 atoms, 20 k-points, 8 steps) on 16 vCPUs (AMD EPYC), summing to 9.0 min.", "r²SCAN+rVV10 single point, 8 runs: from 20 s (8 atoms, 1,024 k-points) to 2.5 min (48 atoms, 40 k-points, cell with vacuum) on 16 vCPUs, summing to 10 min.", "r²SCAN+rVV10 single point with band energies, 3 runs (cell with vacuum): from 64 s (24 atoms, 81 k-points, bands at 16 k-points) to 3.6 min (48 atoms, 40 k-points, bands at 17 k-points) on 16 vCPUs (AMD EPYC), summing to 6.7 min.", "Together these used 8.9 vCPU-hours.", "These runs were for 4 cuts of its faces together."]}}